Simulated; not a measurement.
{"formula": "WMo3Se8", "space_group": "P-6m2", "property": "band gap", "method": {"name": "HSE06, without phonons or spin–orbit coupling, but for the values that name the coupling", "program": "dft", "known_error": "In our tests on 150 semiconductors to which it gave 1 to 4 eV, HSE06 missed the measured gap by 0.3 eV on average, and was up to about 1 eV too narrow in ionic ones."}, "notes": ["HSE06's band edges were sought on its k-mesh, at points where the ground state's bands lie at or near their edges, and where its own levels pointed to a narrower gap. So a place that symmetry doesn't fix is usually taken from those bands, and is only rough.", "The change that spin–orbit coupling makes to the gap is from HSE06 made self-consistent with it.", "In our tests on 16 gaps under 4 eV, HSE06 with the coupling was 0.2 eV narrower than measured on average, and it can be 1 eV narrower in an ionic crystal.", "Coordinates of k are in the reciprocal axes of the conventional cell."], "structure": {"cell": {"a": 3.304, "c": 26.212}, "sites": [["W", "1a", 0, 0, 0], ["Mo", "1b", 0, 0, 0.5], ["Mo", "2h", "1/3", "2/3", 0.2502], ["Se", "2g", 0, 0, 0.187], ["Se", "2g", 0, 0, 0.3135], ["Se", "2h", "1/3", "2/3", 0.0635], ["Se", "2h", "1/3", "2/3", 0.4368]], "relaxed_in": "r²SCAN+rVV10", "starting_structure": "a calculated one from the Alexandria database"}, "values": {"band_gap_eV": 1.38, "gap_type": "indirect", "valence_top_at": "Γ", "conduction_bottom_at": "near k = (0.18, 0.18, 0)", "least_direct_gap_eV": 1.69, "least_direct_gap_at": "K", "band_gap_with_spin_orbit_eV": 1.27, "least_direct_gap_with_spin_orbit_eV": 1.37}, "ground_state": {"method": "r²SCAN+rVV10", "program": "dft", "energy_above_hull_meV_per_atom": 0, "band_gap_eV": 0.98, "band_gap_with_spin_orbit_eV": 0.94, "magnetic_order": "none"}, "notes_on_the_results": {"notes": ["The remaining notes are on the crystal's structure and ground state.", "The crystal's relaxation began in space group P3m1 with 12 atoms in the primitive cell, and ended within 0.03 Å of the higher symmetry of space group P-6m2."]}, "run_times": {"this_property": ["HSE06 single point with band energies, 2 runs (12 atoms): 18 s (25 k-points, bands at 2 k-points) and 46 s (64 k-points, bands at 4 k-points) on 16 vCPUs (AMD EPYC).", "HSE06 single point (12 atoms, 64 k-points): 30 s on 16 vCPUs (AMD EPYC).", "HSE06+SOC single point with band energies (12 atoms, 25 k-points, bands at 2 k-points): 2.1 min on 32 vCPUs (AMD EPYC).", "Together these used 91 vCPU-minutes."]}}